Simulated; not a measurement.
{"formula": "SrMnO3", "space_group": "Pm-3m", "property": "orbital make-up of the electronic states", "method": {"name": "r²SCAN+U (U = 1.7 eV on Mn), with Löwdin's projections of the states", "program": "our DFT code", "known_error": "In our tests on eleven compounds of Cr to Ni, VASP's U, which acts on other orbitals than our DFT code's, gave the d states 1 to 9 points more of the valence edge, in one made the lowest empty state another band's, and moved the d states' centre up by up to 0.4 eV and the anion's p down by up to 0.6 in the five where those were compared, while another choice of orbitals often changes a share by 10 to 60% of itself."}, "notes": ["Our DFT code projects the states on free atoms' orbitals, made orthogonal by Löwdin's method, and our own script averages over energy, so counts and shares are approximate.", "A shell's centre is the mean energy of the middle 80% of its filled states, over all its element's atoms, and its marks are the means around their 10% and 90% points. Its count includes its share of the bonds, so a formally empty shell has one too.", "What a shell has below the lowest energy that is counted, as in the 2s bands of N, O and F, is left out, so its count can be short.", "Energies are from the valence-band top, and states are counted down to −12 eV. A shell may have gaps between its marks, so its centre is a mean and needn't be a level. Weight in a distant band can pull a mark far out, and the centre too.", "The U lowers the filled states of the shell that it acts on and raises the empty ones, so these figures depend on its size.", "The shares of the highest filled and the lowest empty state are means over any states that are degenerate with them. Those within 0.3 eV can differ, since a flatter band nearby can outweigh that state.", "The rest of the states lies in shells that aren't named, such as most elements' outer s, or in no orbital, as between the atoms. Most metals' empty p shells aren't projected on, so their neighbours' counts and shares take in part of that weight.", "The empty d shell of Sr is projected on for the shares, and not for the counts.", "The d shell of Sr is wide enough to take in part of the neighbours' states, so its weight in the filled states can be too high.", "The remaining notes are on the crystal's structure and ground state.", "In our tests on oxides, the gap in r²SCAN with a U missed measured ones by 0.5 eV on average, and was about as often too wide as too narrow.", "r²SCAN+U can choose the wrong magnetic order, or give one to a crystal that really has none."], "values": {"filled_shells": {"Mn 3d": {"electrons_per_atom": 4.8, "centre_eV": -4.38, "lower_mark_eV": -5.6, "upper_mark_eV": -1.3}, "O 2p": {"electrons_per_atom": 5.1, "centre_eV": -2.49, "lower_mark_eV": -5.4, "upper_mark_eV": -0.5}}, "shares_within_0.3_eV_of_the_valence_band_top_percent": {"O 2p": 98, "Sr 4d": 1, "the rest": 1}, "shares_within_0.3_eV_of_the_conduction_band_bottom_percent": {"Mn 3d": 79, "O 2p": 11, "the rest": 9}, "shares_of_the_highest_filled_state_percent": {"O 2p": 99, "the rest": 1}, "shares_of_the_lowest_empty_state_percent": {"Mn 3d": 86, "O 2p": 5, "Sr 4d": 1, "the rest": 8}}, "structure": {"cell": {"a": 3.798}, "sites": [["Sr", "1a", 0, 0, 0], ["Mn", "1b", 0.5, 0.5, 0.5], ["O", "3c", 0, 0.5, 0.5]], "relaxed_in": "r²SCAN+U (U = 1.7 eV on Mn)", "starting_structure": "a calculated one from the Materials Project"}, "ground_state": {"method": "r²SCAN+U", "program": "our DFT code", "energy_above_hull_meV_per_atom": 40, "magnetic_order": "antiferromagnetic"}, "notes_on_the_results": {"notes": ["The remaining notes are on the crystal's structure and ground state.", "The crystal lies 40 meV per atom above another structure of this formula, one from the Materials Project in space group C222_1."]}, "run_times": {"this_property": ["Our DFT code, r²SCAN+U single point with density of states, 2 runs (10 atoms, 7×7×7 k-mesh, 13×13×13 k-mesh for the density of states, spin-polarised): 11 to 12 s each on 16 vCPUs (AMD EPYC).", "Of these, the runs added for the analysis of the shells (methods run: r²SCAN+U) used 2.9 vCPU-minutes.", "Of these, the runs added for the analysis of the band edges (methods run: r²SCAN+U) used 3.2 vCPU-minutes.", "A calculation may also rest on runs that weren't added for it."]}}